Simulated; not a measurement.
{"material": "In₀.₄₃₇₅Ga₀.₅₆₂₅As/MgS₀.₆₂₅Se₀.₃₇₅ on InP(110)", "family": "junctions between semiconductors of different families", "design": {"substrate": "InP", "face": "110", "first": "In0.4375Ga0.5625As", "second": "MgS0.625Se0.375"}, "junction": "In₀.₄₃₇₅Ga₀.₅₆₂₅As/MgS₀.₆₂₅Se₀.₃₇₅ on InP(110)", "substrate": "InP", "face": "110", "method": "VASP 6.6.1, with our DFT code for an unfolding. Each layer is strained to the substrate's lattice and relaxed in r²SCAN+rVV10. Its band edges are HSE06's, plus the shift that spin–orbit coupling gives the valence edge in r²SCAN. A superlattice of the two, relaxed in r²SCAN, lines them up. An alloy's conduction edge is the centre of its lowest unfolded valley. In the first layer, high levels have a lower weight in that centre, which falls to nothing between 1.2 and 1.6 eV above the mean energy of the lower half of the valley's weight. In both layers, the small cell gives only each valley's mean over its equivalent points, which is split as the same strain splits it in the parent crystals, by their HSE06 runs. A parent with no gap, or with no run under this sign of strain, takes a similar crystal's splitting. An alloy's valence edge comes from the centre of its cell's three top levels, split again by the standard three-band formula, with its parents' calculated splitting under this strain and the cell's own strength of spin–orbit coupling. In the second layer, our DFT code unfolded the small cell's top levels in HSE06, to see which belong to Γ. In the second layer, the three that do aren't the highest three, so their centre is taken, which lies 0.073 eV lower.", "check_against_measurements": {"summary": "Against 14 measured junctions between families, the barrier for holes missed by 0.38 eV on average and by up to 0.75. Ten have germanium or its tin alloy as one side, six of them from one laboratory, and all ten steps came out too large in size. Only two join a III–V to a II–VI, and both came out about 0.2 eV too small. The other two, with silicon and copper chloride, came out 0.6 eV too small, and silicon-rich layers were left out of these rules after that was seen. Ten were measured on (001), where the offset depends on the interface's make-up, and all were calculated on (110). Barriers for electrons missed by 0.34 on average, their changes were no better than predicting none, and the gaps weren't scored.", "properties": {"barrier for holes": {"bar": "missed, with values 0.38 eV off on average against a bar of 0.34, though its error in a change is 0.17 where predicting no change has 0.49", "least_change_taken_as_resolved": "0.65 eV"}}, "failed": {"barrier for electrons": "an error in a change of 0.34 eV, against a bar of 0.17 and 0.33 for predicting no change"}}, "limits": "The atoms are at rest and the interfaces abrupt. Each layer is taken as coherent and uniform, whether or not it could be grown so. This method's gaps are mostly too small, by up to about 0.3 eV in cubic III–V compounds, 0.5 in cubic II–VI ones and 0.9 in ZnO, so it can close a narrow gap that is really open. Real interfaces between families mix and dope each other, which is left out. Against the centre of the top levels in cells of 256 atoms, in r²SCAN without spin–orbit coupling, an alloy's valence edge was mostly within 0.04 eV, but up to 0.12 too low in alloys of very unlike anions, whose highest, partly localised level lay up to 0.18 above it. The small cell also mixes the valleys, so the conduction edge can lie 0.3 eV or more above the cell's lowest level, and is then uncertain by about 0.1. In the second layer, the valence edge rests on which three levels are taken, so it's less sure than usual, and so are the gap and the barrier for holes. In the second layer, the spin–orbit shift is worked out from the small cell's three highest levels, though one of them is folded from another wave vector, so it's only approximate. The check against measurements was made without the lower weight of high levels, the parents' splitting of the valleys or the unfolding of the top levels, so it doesn't test those steps.", "definition": "A barrier is the step in energy that a carrier meets in passing from the first layer into the second, as the mean of the superlattice's two interfaces. For electrons it is the second layer's conduction edge less the first's, and for holes the first layer's valence edge less the second's.", "barriers_eV": {"HSE06": {"electrons": 1.026, "holes": 1.972}, "HSE06 with spin–orbit coupling": {"electrons": 1.026, "holes": 2.027}}, "alignment_as_calculated": "of type I, with both carriers in the first layer", "first_layer": {"material": "In0.4375Ga0.5625As", "cell": "one special quasirandom structure of 32 atoms", "unstrained_a_by_Vegards_law_A": 5.841, "mean_strain_in_plane_percent": 0.75, "strain_along_growth_axis_percent": -0.42, "mean_tensile_stress_in_plane_GPa": 1.1, "mean_bond_lengths_A": {"Ga–As": 2.477, "In–As": 2.623}, "band_gap_eV": {"HSE06": 0.686, "HSE06 with spin–orbit coupling": 0.601}, "HSE06_valleys_above_conduction_edge_eV": {"Γ": [0.0], "L": [0.79, 0.79, 0.9, 0.9], "X": [1.32, 1.32, 1.32], "Δ": [1.35, 1.35, 1.37]}, "splitting_of_top_two_valence_bands_from_its_parents_under_this_strain_eV": 0.058, "small_cells_own_highest_level_above_the_valence_edge_eV": 0.009, "structure_before_relaxing": {"cell_A": [[8.323, 0.0, 0.0], [0.0, 11.77, 0.0], [0.0, 0.0, 8.223]], "symbols": ["In", "As", "In", "As", "Ga", "As", "Ga", "As", "In", "As", "In", "As", "Ga", "As", "In", "As", "In", "As", "Ga", "As", "Ga", "As", "Ga", "As", "Ga", "As", "In", "As", "Ga", "As", "Ga", "As"], "positions_A": [[0.0, 0.0, 1.028], [0.0, 1.471, 3.084], [2.081, 2.942, 3.084], [2.081, 4.414, 1.028], [0.0, 0.0, 5.14], [0.0, 1.471, 7.195], [2.081, 2.942, 7.195], [2.081, 4.414, 5.14], [0.0, 5.885, 1.028], [0.0, 7.356, 3.084], [2.081, 8.828, 3.084], [2.081, 10.299, 1.028], [0.0, 5.885, 5.14], [0.0, 7.356, 7.195], [2.081, 8.828, 7.195], [2.081, 10.299, 5.14], [4.161, 0.0, 1.028], [4.161, 1.471, 3.084], [6.242, 2.942, 3.084], [6.242, 4.414, 1.028], [4.161, 0.0, 5.14], [4.161, 1.471, 7.195], [6.242, 2.942, 7.195], [6.242, 4.414, 5.14], [4.161, 5.885, 1.028], [4.161, 7.356, 3.084], [6.242, 8.828, 3.084], [6.242, 10.299, 1.028], [4.161, 5.885, 5.14], [4.161, 7.356, 7.195], [6.242, 8.828, 7.195], [6.242, 10.299, 5.14]]}, "structure_after_relaxing": {"cell_A": [[8.323, 0.0, 0.0], [0.0, 11.77, 0.0], [0.0, 0.0, 8.226]], "symbols": ["In", "As", "In", "As", "Ga", "As", "Ga", "As", "In", "As", "In", "As", "Ga", "As", "In", "As", "In", "As", "Ga", "As", "Ga", "As", "Ga", "As", "Ga", "As", "In", "As", "Ga", "As", "Ga", "As"], "positions_A": [[-0.04, 0.04, 0.994], [-0.107, 1.501, 3.174], [2.095, 2.96, 3.132], [2.176, 4.393, 0.924], [-0.038, 0.07, 5.181], [-0.0, 1.613, 7.113], [2.096, 2.982, 7.143], [2.076, 4.525, 5.241], [-0.031, 5.826, 0.993], [0.003, 7.248, 3.191], [2.104, 8.796, 3.152], [2.08, 10.3, 1.034], [-0.037, 5.84, 5.178], [-0.102, 7.363, 7.091], [2.103, 8.801, 7.139], [2.087, 10.511, 5.146], [4.199, 0.039, 0.991], [4.268, 1.477, 3.185], [6.226, 2.952, 3.138], [6.157, 4.283, 1.031], [4.192, 0.061, 5.179], [4.159, 1.589, 7.095], [6.225, 2.965, 7.15], [6.241, 4.416, 5.144], [4.203, 5.81, 0.987], [4.162, 7.158, 3.088], [6.22, 8.789, 3.143], [6.24, 10.181, 0.925], [4.193, 5.83, 5.169], [4.268, 7.274, 7.179], [6.226, 8.796, 7.14], [6.226, 10.391, 5.247]]}}, "second_layer": {"material": "MgS0.625Se0.375", "cell": "one special quasirandom structure of 32 atoms", "unstrained_a_by_Vegards_law_A": 5.755, "mean_strain_in_plane_percent": 2.26, "strain_along_growth_axis_percent": -1.92, "mean_tensile_stress_in_plane_GPa": 2.1, "mean_bond_lengths_A": {"Mg–S": 2.479, "Mg–Se": 2.575}, "band_gap_eV": {"HSE06": 3.684, "HSE06 with spin–orbit coupling": 3.654}, "HSE06_valleys_above_conduction_edge_eV": {"Γ": [0.0], "X": [0.6, 0.6, 0.62], "Δ": [0.79, 0.79, 0.79], "L": [1.65, 1.65, 1.81, 1.81]}, "splitting_of_top_two_valence_bands_from_its_parents_under_this_strain_eV": 0.175, "small_cells_own_highest_level_above_the_valence_edge_eV": 0.123, "structure_before_relaxing": {"cell_A": [[8.323, 0.0, 0.0], [0.0, 11.77, 0.0], [0.0, 0.0, 8.03]], "symbols": ["Mg", "S", "Mg", "S", "Mg", "S", "Mg", "S", "Mg", "S", "Mg", "S", "Mg", "S", "Mg", "Se", "Mg", "S", "Mg", "S", "Mg", "S", "Mg", "Se", "Mg", "Se", "Mg", "Se", "Mg", "Se", "Mg", "Se"], "positions_A": [[0.0, 0.0, 1.004], [0.0, 1.471, 3.011], [2.081, 2.942, 3.011], [2.081, 4.414, 1.004], [0.0, 0.0, 5.019], [0.0, 1.471, 7.027], [2.081, 2.942, 7.027], [2.081, 4.414, 5.019], [0.0, 5.885, 1.004], [0.0, 7.356, 3.011], [2.081, 8.828, 3.011], [2.081, 10.299, 1.004], [0.0, 5.885, 5.019], [0.0, 7.356, 7.027], [2.081, 8.828, 7.027], [2.081, 10.299, 5.019], [4.161, 0.0, 1.004], [4.161, 1.471, 3.011], [6.242, 2.942, 3.011], [6.242, 4.414, 1.004], [4.161, 0.0, 5.019], [4.161, 1.471, 7.027], [6.242, 2.942, 7.027], [6.242, 4.414, 5.019], [4.161, 5.885, 1.004], [4.161, 7.356, 3.011], [6.242, 8.828, 3.011], [6.242, 10.299, 1.004], [4.161, 5.885, 5.019], [4.161, 7.356, 7.027], [6.242, 8.828, 7.027], [6.242, 10.299, 5.019]]}, "structure_after_relaxing": {"cell_A": [[8.323, 0.0, 0.0], [0.0, 11.77, 0.0], [0.0, 0.0, 7.983]], "symbols": ["Mg", "S", "Mg", "S", "Mg", "S", "Mg", "S", "Mg", "S", "Mg", "S", "Mg", "S", "Mg", "Se", "Mg", "S", "Mg", "S", "Mg", "S", "Mg", "Se", "Mg", "Se", "Mg", "Se", "Mg", "Se", "Mg", "Se"], "positions_A": [[0.063, 0.041, 0.999], [0.02, 1.541, 2.963], [2.076, 2.944, 2.992], [2.056, 4.392, 0.997], [-0.002, 0.143, 4.989], [0.021, 1.54, 7.015], [2.077, 2.943, 6.987], [2.054, 4.394, 4.99], [0.005, 5.814, 0.996], [0.029, 7.327, 2.969], [2.017, 8.832, 2.933], [2.066, 10.362, 1.001], [0.069, 5.894, 4.989], [0.029, 7.33, 7.008], [2.018, 8.832, 7.052], [2.058, 10.37, 4.992], [4.098, 0.033, 0.998], [4.139, 1.535, 2.971], [6.245, 2.875, 2.915], [6.264, 4.399, 0.995], [4.163, 0.093, 4.988], [4.14, 1.533, 7.006], [6.245, 2.872, 7.057], [6.269, 4.395, 4.988], [4.156, 5.705, 0.997], [4.132, 7.338, 2.97], [6.306, 8.731, 2.992], [6.256, 10.352, 1.0], [4.095, 5.781, 4.991], [4.136, 7.342, 7.009], [6.309, 8.74, 6.986], [6.264, 10.355, 4.987]]}}, "superlattice_before_relaxing": {"cell_A": [[8.323, 0.0, 0.0], [0.0, 11.77, 0.0], [0.0, 0.0, 32.418]], "symbols": ["In", "As", "In", "As", "Ga", "As", "Ga", "As", "In", "As", "In", "As", "Ga", "As", "In", "As", "In", "As", "Ga", "As", "Ga", "As", "Ga", "As", "Ga", "As", "In", "As", "Ga", "As", "Ga", "As", "In", "As", "In", "As", "Ga", "As", "Ga", "As", "In", "As", "In", "As", "Ga", "As", "In", "As", "In", "As", "Ga", "As", "Ga", "As", "Ga", "As", "Ga", "As", "In", "As", "Ga", "As", "Ga", "As", "Mg", "S", "Mg", "S", "Mg", "S", "Mg", "S", "Mg", "S", "Mg", "S", "Mg", "S", "Mg", "Se", "Mg", "S", "Mg", "S", "Mg", "S", "Mg", "Se", "Mg", "Se", "Mg", "Se", "Mg", "Se", "Mg", "Se", "Mg", "S", "Mg", "S", "Mg", "S", "Mg", "S", "Mg", "S", "Mg", "S", "Mg", "S", "Mg", "Se", "Mg", "S", "Mg", "S", "Mg", "S", "Mg", "Se", "Mg", "Se", "Mg", "Se", "Mg", "Se", "Mg", "Se"], "positions_A": [[8.283, 0.04, 0.994], [8.215, 1.501, 3.174], [2.095, 2.96, 3.132], [2.176, 4.393, 0.924], [8.284, 0.07, 5.181], [8.323, 1.613, 7.113], [2.096, 2.982, 7.143], [2.076, 4.525, 5.241], [8.292, 5.826, 0.993], [0.003, 7.248, 3.191], [2.104, 8.796, 3.152], [2.08, 10.3, 1.034], [8.286, 5.84, 5.178], [8.22, 7.363, 7.091], [2.103, 8.801, 7.139], [2.087, 10.511, 5.146], [4.199, 0.039, 0.991], [4.268, 1.477, 3.185], [6.226, 2.952, 3.138], [6.157, 4.283, 1.031], [4.192, 0.061, 5.179], [4.159, 1.589, 7.095], [6.225, 2.965, 7.15], [6.241, 4.416, 5.144], [4.203, 5.81, 0.987], [4.162, 7.158, 3.088], [6.22, 8.789, 3.143], [6.24, 10.181, 0.925], [4.193, 5.83, 5.169], [4.268, 7.274, 7.179], [6.226, 8.796, 7.14], [6.226, 10.391, 5.247], [8.283, 0.04, 9.22], [8.215, 1.501, 11.4], [2.095, 2.96, 11.358], [2.176, 4.393, 9.15], [8.284, 0.07, 13.407], [8.323, 1.613, 15.339], [2.096, 2.982, 15.369], [2.076, 4.525, 13.468], [8.292, 5.826, 9.219], [0.003, 7.248, 11.417], [2.104, 8.796, 11.378], [2.08, 10.3, 9.26], [8.286, 5.84, 13.404], [8.22, 7.363, 15.317], [2.103, 8.801, 15.366], [2.087, 10.511, 13.372], [4.199, 0.039, 9.217], [4.268, 1.477, 11.411], [6.226, 2.952, 11.364], [6.157, 4.283, 9.257], [4.192, 0.061, 13.405], [4.159, 1.589, 15.321], [6.225, 2.965, 15.376], [6.241, 4.416, 13.37], [4.203, 5.81, 9.213], [4.162, 7.158, 11.314], [6.22, 8.789, 11.369], [6.24, 10.181, 9.151], [4.193, 5.83, 13.395], [4.268, 7.274, 15.405], [6.226, 8.796, 15.367], [6.226, 10.391, 13.474], [0.063, 0.041, 17.451], [0.02, 1.541, 19.416], [2.076, 2.944, 19.444], [2.056, 4.392, 17.45], [8.321, 0.143, 21.441], [0.021, 1.54, 23.468], [2.077, 2.943, 23.439], [2.054, 4.394, 21.442], [0.005, 5.814, 17.448], [0.029, 7.327, 19.421], [2.017, 8.832, 19.385], [2.066, 10.362, 17.453], [0.069, 5.894, 21.442], [0.029, 7.33, 23.461], [2.018, 8.832, 23.504], [2.058, 10.37, 21.444], [4.098, 0.033, 17.45], [4.139, 1.535, 19.424], [6.245, 2.875, 19.368], [6.264, 4.399, 17.447], [4.163, 0.093, 21.441], [4.14, 1.533, 23.458], [6.245, 2.872, 23.509], [6.269, 4.395, 21.44], [4.156, 5.705, 17.449], [4.132, 7.338, 19.423], [6.306, 8.731, 19.444], [6.256, 10.352, 17.452], [4.095, 5.781, 21.443], [4.136, 7.342, 23.462], [6.309, 8.74, 23.438], [6.264, 10.355, 21.439], [0.063, 0.041, 25.434], [0.02, 1.541, 27.398], [2.076, 2.944, 27.427], [2.056, 4.392, 25.432], [8.321, 0.143, 29.424], [0.021, 1.54, 31.45], [2.077, 2.943, 31.421], [2.054, 4.394, 29.425], [0.005, 5.814, 25.43], [0.029, 7.327, 27.403], [2.017, 8.832, 27.368], [2.066, 10.362, 25.436], [0.069, 5.894, 29.424], [0.029, 7.33, 31.443], [2.018, 8.832, 31.487], [2.058, 10.37, 29.427], [4.098, 0.033, 25.433], [4.139, 1.535, 27.406], [6.245, 2.875, 27.35], [6.264, 4.399, 25.429], [4.163, 0.093, 29.423], [4.14, 1.533, 31.441], [6.245, 2.872, 31.492], [6.269, 4.395, 29.423], [4.156, 5.705, 25.432], [4.132, 7.338, 27.405], [6.306, 8.731, 27.427], [6.256, 10.352, 25.435], [4.095, 5.781, 29.426], [4.136, 7.342, 31.444], [6.309, 8.74, 31.421], [6.264, 10.355, 29.422]]}, "superlattice_after_relaxing": {"cell_A": [[8.323, 0.0, 0.0], [0.0, 11.77, 0.0], [0.0, 0.0, 32.418]], "symbols": ["In", "As", "In", "As", "Ga", "As", "Ga", "As", "In", "As", "In", "As", "Ga", "As", "In", "As", "In", "As", "Ga", "As", "Ga", "As", "Ga", "As", "Ga", "As", "In", "As", "Ga", "As", "Ga", "As", "In", "As", "In", "As", "Ga", "As", "Ga", "As", "In", "As", "In", "As", "Ga", "As", "In", "As", "In", "As", "Ga", "As", "Ga", "As", "Ga", "As", "Ga", "As", "In", "As", "Ga", "As", "Ga", "As", "Mg", "S", "Mg", "S", "Mg", "S", "Mg", "S", "Mg", "S", "Mg", "S", "Mg", "S", "Mg", "Se", "Mg", "S", "Mg", "S", "Mg", "S", "Mg", "Se", "Mg", "Se", "Mg", "Se", "Mg", "Se", "Mg", "Se", "Mg", "S", "Mg", "S", "Mg", "S", "Mg", "S", "Mg", "S", "Mg", "S", "Mg", "S", "Mg", "Se", "Mg", "S", "Mg", "S", "Mg", "S", "Mg", "Se", "Mg", "Se", "Mg", "Se", "Mg", "Se", "Mg", "Se"], "positions_A": [[8.304, 0.061, 1.121], [8.216, 1.637, 3.213], [2.09, 3.095, 3.187], [2.18, 4.431, 0.945], [8.285, 0.198, 5.216], [8.324, 1.74, 7.149], [2.095, 3.113, 7.195], [2.077, 4.658, 5.294], [8.314, 5.838, 1.117], [0.001, 7.405, 3.211], [2.1, 8.968, 3.141], [2.071, 10.321, 0.916], [8.285, 5.977, 5.203], [8.221, 7.491, 7.128], [2.103, 8.931, 7.176], [2.086, 10.637, 5.176], [4.18, 0.044, 1.083], [4.262, 1.606, 3.199], [6.225, 3.1, 3.198], [6.142, 4.366, 1.098], [4.189, 0.193, 5.206], [4.159, 1.717, 7.133], [6.227, 3.093, 7.206], [6.239, 4.544, 5.208], [4.166, 5.815, 1.214], [4.158, 7.323, 3.167], [6.221, 8.959, 3.174], [6.252, 10.273, 0.922], [4.193, 5.969, 5.221], [4.269, 7.407, 7.222], [6.227, 8.927, 7.187], [6.225, 10.524, 5.299], [8.287, 0.167, 9.257], [8.219, 1.636, 11.431], [2.1, 3.09, 11.422], [2.178, 4.518, 9.206], [8.289, 0.223, 13.443], [8.328, 1.634, 15.449], [2.078, 3.009, 15.364], [2.083, 4.651, 13.543], [8.297, 5.957, 9.264], [0.007, 7.368, 11.474], [2.109, 8.924, 11.432], [2.081, 10.424, 9.306], [8.292, 5.983, 13.484], [8.216, 7.413, 15.469], [2.073, 8.875, 15.339], [2.086, 10.656, 13.425], [4.198, 0.169, 9.262], [4.271, 1.601, 11.465], [6.227, 3.085, 11.408], [6.159, 4.416, 9.303], [4.196, 0.216, 13.488], [4.156, 1.64, 15.482], [6.245, 2.987, 15.337], [6.243, 4.543, 13.415], [4.203, 5.936, 9.239], [4.164, 7.282, 11.318], [6.224, 8.913, 11.41], [6.243, 10.312, 9.197], [4.195, 5.984, 13.401], [4.265, 7.42, 15.379], [6.247, 8.868, 15.304], [6.24, 10.536, 13.498], [0.057, -0.029, 17.46], [0.014, 1.438, 19.431], [2.075, 2.823, 19.392], [2.067, 4.313, 17.397], [8.321, 0.005, 21.425], [0.018, 1.422, 23.432], [2.073, 2.821, 23.39], [2.054, 4.275, 21.393], [-0.016, 5.727, 17.454], [0.024, 7.207, 19.439], [2.013, 8.685, 19.368], [2.069, 10.299, 17.511], [0.071, 5.767, 21.433], [0.02, 7.217, 23.429], [2.014, 8.699, 23.46], [2.062, 10.242, 21.413], [4.096, -0.041, 17.488], [4.141, 1.437, 19.454], [6.24, 2.752, 19.312], [6.251, 4.287, 17.36], [4.158, -0.024, 21.435], [4.14, 1.419, 23.432], [6.245, 2.761, 23.445], [6.266, 4.285, 21.376], [4.172, 5.677, 17.32], [4.132, 7.212, 19.373], [6.304, 8.602, 19.383], [6.245, 10.243, 17.4], [4.089, 5.665, 21.403], [4.14, 7.222, 23.429], [6.306, 8.636, 23.379], [6.257, 10.235, 21.369], [0.066, -0.068, 25.396], [0.022, 1.411, 27.368], [2.074, 2.813, 27.348], [2.059, 4.284, 25.373], [8.325, -0.003, 29.39], [0.008, 1.49, 31.364], [2.096, 2.84, 31.315], [2.058, 4.282, 29.322], [-0.0, 5.701, 25.388], [0.023, 7.214, 27.348], [2.015, 8.696, 27.293], [2.061, 10.238, 25.378], [0.072, 5.757, 29.349], [0.014, 7.239, 31.326], [2.031, 8.668, 31.37], [2.066, 10.235, 29.335], [4.09, -0.094, 25.388], [4.14, 1.411, 27.349], [6.249, 2.746, 27.309], [6.264, 4.276, 25.382], [4.162, -0.045, 29.347], [4.154, 1.449, 31.311], [6.225, 2.8, 31.431], [6.271, 4.291, 29.354], [4.162, 5.606, 25.419], [4.14, 7.221, 27.419], [6.31, 8.63, 27.365], [6.257, 10.242, 25.373], [4.097, 5.648, 29.445], [4.168, 7.188, 31.517], [6.309, 8.644, 31.359], [6.261, 10.237, 29.356]]}, "run_times": ["HSE06 levels of the 32-atom cell in our DFT code (32 atoms): 17 s on 16 vCPUs (AMD EPYC)."]}